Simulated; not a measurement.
{"material": "amorphous Ge₁₇As₁₀Te₇₃", "nominal_atomic_percent": {"As": 10.0, "Ge": 17.0, "Te": 73.0}, "how_its_cells_were_made": "A learned potential (a NEP) cooled 6 melts of about 100 atoms (starting temperature 1200 K) at 0.7 K/ps, under 0.3 GPa, and another, PET-MAD, annealed them. VASP, in r²SCAN+rVV10 without spin, then relaxed each glass's atoms and volume at 0 K. The melts were cooled under a load, which was chosen to bring six trial glasses near their measured densities. So fast a quench leaves more disorder than a real glass has, and the composition may really crystallise or unmix.", "cell": "Number 5 of 6. One cell's values scatter about the glass's.", "atoms_in_the_cell": {"As": 10, "Ge": 17, "Te": 73}, "structure": {"method": "A learned potential's quench, last relaxed in r²SCAN+rVV10 by our DFT code.", "cubic_cell_side_angstrom": 15.224, "positions_angstrom": {"As": [[14.13, 6.36, 9.14], [14.55, 5.22, 5.08], [8.0, 8.39, 7.12], [4.59, 10.91, 12.96], [7.72, 7.22, 9.31], [4.92, 8.43, 12.63], [3.11, 13.68, 8.38], [5.6, 10.91, 8.77], [8.38, 10.61, 8.18], [9.7, 6.23, 3.16]], "Ge": [[1.2, 9.77, 14.2], [14.21, 3.79, 12.15], [11.21, 11.81, 5.41], [0.23, 2.73, 0.54], [0.35, 5.39, 7.33], [13.02, 0.43, 10.59], [3.56, 0.6, 15.18], [6.78, 14.42, 14.25], [13.93, 10.1, 10.67], [7.16, 3.28, 3.58], [12.68, 9.81, 14.27], [10.34, 9.92, 9.73], [1.83, 7.94, 4.8], [6.92, 4.32, 13.11], [5.36, 7.04, 3.0], [12.51, 11.92, 9.47], [1.9, 1.94, 6.27]], "Te": [[6.02, 10.37, 15.11], [10.33, 7.24, 9.24], [13.21, 12.39, 13.92], [10.92, 14.72, 11.9], [6.56, 11.83, 11.26], [14.33, 13.84, 9.25], [11.78, 1.51, 14.4], [9.76, 0.18, 0.89], [9.14, 9.17, 3.62], [12.54, 14.02, 4.95], [14.55, 8.8, 0.54], [14.45, 7.85, 4.7], [13.69, 0.84, 1.07], [1.18, 3.61, 2.79], [14.98, 1.3, 12.05], [15.08, 1.91, 4.54], [5.44, 8.85, 6.55], [2.45, 11.48, 0.47], [4.95, 1.88, 3.4], [8.61, 6.35, 13.08], [0.51, 5.6, 11.07], [3.91, 3.49, 5.54], [0.46, 11.37, 12.18], [0.43, 13.48, 0.46], [1.78, 14.54, 6.28], [8.71, 12.14, 6.08], [2.79, 6.78, 2.63], [10.74, 7.04, 5.39], [6.62, 5.58, 4.79], [8.27, 13.22, 2.54], [2.7, 7.68, 13.87], [3.05, 10.69, 9.64], [11.6, 6.78, 1.33], [5.18, 4.03, 8.93], [6.1, 0.8, 10.86], [4.07, 8.16, 10.15], [6.42, 1.49, 6.89], [6.78, 6.98, 0.81], [4.22, 14.31, 13.17], [0.36, 11.28, 6.24], [8.17, 1.11, 8.96], [5.9, 12.87, 1.21], [5.12, 5.01, 15.03], [2.59, 10.47, 4.84], [2.3, 2.64, 14.15], [12.14, 4.66, 6.04], [12.2, 2.36, 9.04], [12.35, 10.42, 7.29], [10.26, 13.39, 9.51], [14.53, 12.49, 3.9], [2.32, 14.89, 2.04], [8.66, 3.37, 1.42], [8.84, 2.3, 5.35], [4.86, 4.94, 11.58], [8.27, 2.14, 12.73], [1.13, 3.16, 8.47], [0.12, 8.69, 8.94], [9.52, 11.68, 13.67], [7.77, 4.75, 8.37], [10.99, 12.87, 0.63], [10.87, 5.25, 14.29], [5.72, 9.5, 3.87], [14.31, 4.75, 14.59], [10.25, 9.41, 15.16], [3.67, 0.84, 9.31], [8.24, 9.67, 11.68], [11.68, 10.29, 3.35], [5.98, 1.34, 0.52], [12.51, 8.45, 12.05], [5.46, 13.11, 7.38], [10.78, 3.62, 3.37], [11.76, 4.0, 11.2], [2.58, 6.72, 7.01]]}}, "density": {"method": "The volume that VASP's r²SCAN+rVV10 gave after the learned potential's quench.", "known_error": "It was about 4% under the measured density in 32 chalcogenide glasses and films.", "g_per_cm3": 5.32}, "thermal_conductivity": {"method": "Calculated by the harmonic theory of Allen and Feldman, in r²SCAN+rVV10 without spin, by our plane-wave PAW DFT code. That relaxed the cell's atoms again at its volume, to 0.003 eV/Å, and found its force constants by perturbation theory, at 300 eV and Γ. They were interpolated to 4×4×4 wavevectors. The long-ranged forces of the Born charges are left out in this cell, where the filled and empty levels at that k-point, which may be a defect's, lie within 0.5 eV, and the levels there are smeared by 0.05 eV. A mode's diffusivity sums its couplings to the others by the heat flux, and we gave that sum's delta function a Gaussian's standard deviation of 0.27 meV, which is four spacings of the lower half of the modes. The modes have Bose–Einstein statistics, and the structure is frozen at every temperature. Anharmonicity, the long free paths of sound waves, any electrons' heat and a film's interfaces are left out.", "known_error": "It usually reads low, and it failed its check on changes. For about 35 chalcogenide glasses and films at room temperature, it gave a median of about 0.75 of the measured value, and 0.6 to 1.15 for eight in ten. Most bulk selenides read about 0.7, as did Ge₂Sb₂Te₅, the best-measured film, while one laboratory's films and two Te-rich glasses mostly read high. It followed the changes among bulk Ge–Ga–Se glasses, but among like tellurides it did worse than assuming none. Other temperatures are unchecked, and many such glasses soften or crystallise below 600 K.", "at_300_k_w_per_m_k": 0.119, "along_x_y_and_z_at_300_k_w_per_m_k": [0.123, 0.118, 0.117], "by_temperature_w_per_m_k": {"100 K": 0.113, "150 K": 0.117, "200 K": 0.118, "250 K": 0.119, "300 K": 0.119, "400 K": 0.12, "500 K": 0.12, "600 K": 0.12}}, "run_times": ["r²SCAN+rVV10 relaxation, perturbation theory and Allen–Feldman sums in our DFT code (100 atoms): 3,241 s on 16 vCPUs (AMD EPYC)."]}